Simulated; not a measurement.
{"guest": "Sc", "face": "δ-Ni₂Si(100)", "about": "Sc in place of Si, from the face inwards. That bears on whether it gathers at the face of a growing film of Ni2Si, or is buried in it. The face was cut from the crystal with a = 5.02, b = 3.71, c = 7.04 Å, with Ni outermost.", "method": "Plane-wave PAW DFT in VASP 6.6.1, with its usual datasets at 450 eV. rev-vdW-DF2 made the structures, from the proposals of the learned potential PET-MAD. RPBE, BEEF-vdW and r²SCAN+rVV10 are single points on those, with all lengths scaled to each one's own lattice. The face is an ideal one, in a small cell with no other defect, and energies are electronic unless they say otherwise. The slab is Ni40Si20, 11.9 Å thick with its lowest 24 atoms held, in a cell of 0.52 nm² by 25.6 Å. Its k-mesh is 3×3 for structures and 4×5 shifted for energies, which are extrapolated from a Gaussian smearing of 0.2 eV, and have a dipole correction. The slab's runs have no spin, and each state was tested for a magnet from one start in rev-vdW-DF2. As the clean slab relaxed, an atom moved by 0.44 Å from the ideal cut. Against rev-vdW-DF2's, lengths are +1.2% in RPBE, +0.7% in BEEF-vdW, -0.9% in r²SCAN+rVV10. The guest is counted from solid Sc, and the atom that it replaces from solid Si, which needn't be in equilibrium with this compound.", "search": "One Si atom was replaced in each of 3 of its planes. At each site, PET-MAD relaxed 32 starts up to 1.5 Å off the site, and DFT the lowest one or two that stayed within 2.4 Å of it and left the other atoms on theirs. Any structure in which whole planes of the film had slid was set aside, even if lower, since these values are for the unfaulted film. The guest may be lower between the atoms, on top of the face, or where a neighbour has filled the site, none of which is sought here, and nor is any barrier.", "known_errors": ["Our check against measurements, mostly quoted ones, had only lone atoms in pure metals, with no halogen and only two on a lattice site. It added the interstitials' zero-point energies. For the deepest H's energy against the enthalpy of solution in the bulk, in 14 cases (H), rev-vdW-DF2 was off by a mean 0.11 eV (24% of their mean size), and by 21% in the changes between them, which met our mark. The first figure is 42% in RPBE, 52% in BEEF-vdW and 23% in r²SCAN+rVV10. For the face's state against the deepest, beside the enthalpy of segregation, in 15 cases (C, S, Si and H), rev-vdW-DF2 was off by a mean 0.29 eV (23% of their mean size), and by 56% in the changes between them, which missed our mark. The first figure is 25% in RPBE, 25% in BEEF-vdW and 30% in r²SCAN+rVV10. Those on a lattice site were off by 0.70 eV (50%) and 0.75 eV (79%), against measurements that we had marked beforehand as weak.", "In random samples, the differences between a case's states and tops moved by a mean 0.01 eV (1% of their mean size) and at most 0.10 eV, in 174 cases, with two more k-points each way in rev-vdW-DF2. Lone atoms' formation energies then moved by a mean 0.01 eV (1% of their mean size) and at most 0.14 eV, in 171 cases. The Bader charges' grid wasn't tested.", "Our DFT code, a second code with its own datasets, differed on the energies between states and tops by a mean 0.02 eV (1% of their mean size) and at most 0.14 eV, in 122 cases, and in r²SCAN+rVV10 by a mean 0.02 eV (1% of their mean size) and at most 0.15 eV, in 122 cases. It didn't repeat the formation energies.", "On lattice sites, a larger slab moved those differences in rev-vdW-DF2 by a mean 0.11 eV (13% of their mean size) and at most 0.53 eV, in 18 cases, and the formation energies by a mean 0.09 eV (5% of their mean size) and at most 0.59 eV, in 20 cases.", "Between the atoms, a larger slab moved those differences in rev-vdW-DF2 by a mean 0.08 eV (4% of their mean size) and at most 0.37 eV, in 9 cases, and the formation energies by a mean 0.05 eV (4% of their mean size) and at most 0.20 eV, in 9 cases.", "With three times the starts, on the same potential, 1 of 119 states and 1 of 15 tops were new or over 0.05 eV lower."], "sites": [{"site_under_the_outermost_atoms_Å": 0.6, "the_guest_lies": "in the site", "formation_energy_eV": {"rev-vdW-DF2": 0.61, "RPBE": 0.74, "BEEF-vdW": 0.61, "r²SCAN+rVV10": 0.85, "range": "0.24 eV, 34% of their mean size", "signs": "agree"}, "energy_over_that_at_3.5_Å_eV": {"rev-vdW-DF2": -0.17, "RPBE": -0.17, "BEEF-vdW": -0.17, "r²SCAN+rVV10": -0.21, "range": "0.04 eV, 22% of their mean size", "signs": "agree"}, "in_rev-vdW-DF2": {"move_off_the_site_Å": 0.45, "height_over_the_clean_face's_outermost_atoms_Å": -0.22, "nearest_neighbours_Å": {"Ni": [2.45, 2.45, 2.52, 2.52, 2.62, 2.63, 2.95, 2.95]}, "bader_charge_e": 1.34, "largest_move_of_a_film_atom_Å": 0.3, "it_and_its_neighbours_Å": "Sc 0.00 0.00 -0.22; Ni 1.93 -1.41 -0.72; Ni -0.08 2.39 -0.72; Ni -2.32 0.92 0.08; Ni -0.55 -2.44 0.08; Ni 1.84 0.97 -1.82; Ni -2.14 -1.13 -1.25; Ni -1.65 1.27 -2.31; Ni 0.12 -2.08 -2.31"}}, {"site_under_the_outermost_atoms_Å": 3.1, "the_guest_lies": "in the site", "formation_energy_eV": {"rev-vdW-DF2": 0.77, "RPBE": 0.87, "BEEF-vdW": 0.72, "r²SCAN+rVV10": 1.03, "range": "0.31 eV, 37% of their mean size", "signs": "agree"}, "energy_over_that_at_3.5_Å_eV": {"rev-vdW-DF2": -0.01, "RPBE": -0.04, "BEEF-vdW": -0.06, "r²SCAN+rVV10": -0.04, "range": "0.05 eV, of values near zero", "signs": "too near zero to tell"}, "in_rev-vdW-DF2": {"move_off_the_site_Å": 0.15, "height_over_the_clean_face's_outermost_atoms_Å": -2.92, "nearest_neighbours_Å": {"Ni": [2.41, 2.46, 2.46, 2.48, 2.48, 2.48, 2.53, 2.61, 2.74, 2.74]}, "bader_charge_e": 1.31, "largest_move_of_a_film_atom_Å": 0.31, "it_and_its_neighbours_Å": "Sc 0.00 0.00 -2.92; Ni -2.07 -1.09 -2.33; Ni -0.14 -2.28 -3.84; Ni -1.96 1.17 -3.84; Ni -0.12 2.14 -1.69; Ni 1.70 -1.31 -1.69; Ni 2.19 1.16 -2.99; Ni -0.20 -0.10 -0.40; Ni -0.25 -0.13 -5.52; Ni 2.08 -1.04 -4.37; Ni 0.31 2.31 -4.37"}}, {"site_under_the_outermost_atoms_Å": 3.5, "the_guest_lies": "in the site", "formation_energy_eV": {"rev-vdW-DF2": 0.78, "RPBE": 0.91, "BEEF-vdW": 0.78, "r²SCAN+rVV10": 1.07, "range": "0.29 eV, 33% of their mean size", "signs": "agree"}, "in_rev-vdW-DF2": {"move_off_the_site_Å": 0.1, "height_over_the_clean_face's_outermost_atoms_Å": -3.6, "nearest_neighbours_Å": {"Ni": [2.45, 2.47, 2.47, 2.48, 2.49, 2.49, 2.5, 2.66, 2.66, 2.7]}, "bader_charge_e": 1.33, "largest_move_of_a_film_atom_Å": 0.21, "it_and_its_neighbours_Å": "Sc 0.00 0.00 -3.60; Ni 2.16 1.14 -3.69; Ni -0.24 -2.34 -2.84; Ni -2.06 1.12 -2.84; Ni -0.44 -0.23 -1.17; Ni 1.58 -1.45 -4.87; Ni -0.31 2.12 -4.87; Ni -2.10 -1.11 -4.40; Ni 0.21 2.33 -2.32; Ni 2.04 -1.14 -2.32; Ni -0.29 -0.15 -6.29"}}], "doubts": ["Some of these results are doubtful; see the notes after them."], "notes_on_the_results": {"doubts": ["The clean slab may be a magnet, as its test with spin gave no usable energy.", "The state at 3.1 Å may be a magnet, as its test with spin gave no usable energy.", "The state at 3.1 Å isn't the lowest that was found. A structure with one of the film's atoms moved by over 1.5 Å lies 0.15 eV lower, in rev-vdW-DF2 on the structures' mesh, and such structures weren't sought for themselves."]}, "run_times": ["rev-vdW-DF2 single points on a crystal at several volumes in VASP, 3 runs (2 to 12 atoms): 395 to 1,033 s each on 16 vCPUs (AMD EPYC).", "RPBE single points on a crystal at several volumes in VASP, 3 runs (2 to 12 atoms): 23 to 621 s each on 16 vCPUs (AMD EPYC).", "BEEF-vdW single points on a crystal at several volumes in VASP, 3 runs (2 to 12 atoms): 395 to 1,097 s each on 16 vCPUs (AMD EPYC).", "r²SCAN+rVV10 single points on a crystal at several volumes in VASP, 3 runs (2 to 12 atoms): 231 to 1,146 s each on 16 vCPUs (AMD EPYC).", "a search with the learned potential PET-MAD, 4 runs (60 atoms): 49 to 75 s each on 16 vCPUs (AMD EPYC, Intel Xeon).", "rev-vdW-DF2 relaxation of a slab in VASP, with the learned potential PET-MAD choosing the steps, 7 runs (60 atoms): 646 to 1,821 s each on 16 vCPUs (AMD EPYC).", "rev-vdW-DF2 single point on a slab in VASP, with Bader's charges by critic2, 4 runs (60 atoms): 460 to 681 s each on 16 vCPUs (AMD EPYC).", "RPBE, BEEF-vdW and r²SCAN+rVV10 single points on a slab in VASP, 4 runs (60 atoms): 2,975 to 3,356 s each on 16 vCPUs (AMD EPYC, Intel Xeon).", "rev-vdW-DF2 test for spin in VASP, 4 runs (60 atoms): 5,049 to 7,103 s each on 16 vCPUs (AMD EPYC)."]}